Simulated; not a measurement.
{"formula": "Tb3Se4", "space_group": "I-43d", "property": "optical response and colour of a metal", "method": {"name": "r²SCAN", "program": "our DFT code", "known_error": "In our tests on 21 metals, its reflectance near 633 nm missed the measured one by 4 percentage points in the median, but by 19 to 28 in copper, TiN and AuAl₂, and in an earlier test by 38 in VN."}, "notes": ["The spectrum is that of independent particles, without local fields or spin–orbit coupling. The free electrons' damping isn't calculated, but taken as 0.1 eV. The transitions between bands are smeared by 0.1 eV, and their lifetimes, which would smooth peaks and dips, are left out.", "A reflectance is a flat surface's at normal incidence, and the colour is that of its mirror reflection in daylight. They and ε are means over polarisations. The film is free-standing and has that mean ε, and the sunlight is AM1.5G. The sphere is far smaller than the wavelength, and a value for a range is a mean over photon energy.", "The 4f electrons of Tb are held in the core, so every transition from or to them is missing.", "The lowest plasmon is taken as the first energy at which ε₁ rises through zero with an ε₂ under 2, or under 5 if that zero is sharp. The strongest peak of energy loss can lie far higher. Over 8 eV ε₁ often grazes zero, so the plasmon can be many eV wide, and another zero could have counted. Its energy hasn't been tested against measurement.", "The remaining notes are on the crystal's structure and ground state.", "A real form can lie above another if it is made at high pressure or temperature. DFT can also misrank two forms, as r²SCAN puts rutile above anatase, and hcp Co above bcc.", "Tb is calculated as trivalent, with its 4f electrons held in the core, so their moment and levels are left out. Its PAW file is pslibrary's, regenerated with an added f projector that was set by agreement with VASP."], "structure": {"cell": {"a": 8.692}, "sites": [["Tb", "12a", 0.375, 0, 0.25], ["Se", "16c", 0.0712, 0.0712, 0.0712]], "relaxed_in": "r²SCAN", "starting_structure": "a calculated one from the Materials Project"}, "values": {"unscreened_plasma_energy_of_free_electrons_eV": 2.55, "lowest_plasmon_eV": 17.93, "interband_onset_eV": null, "reflectance_percent": {"450 nm": 27, "550 nm": 19, "633 nm": 21, "650 nm": 21}, "permittivity_at_633_nm": {"ε1": 5.3, "ε2": 3.6}, "interband_ε2": {"0.5 eV": 14, "0.75 eV": 3.3, "1 eV": 7.5, "1.25 eV": 5.4, "1.5 eV": 2.3, "2 eV": 3.4, "3 eV": 3.0, "5 eV": 11}, "colour_CIELAB": {"L*": 52, "a*": 6, "b*": -11, "C*": 13}, "sunlight_absorbed_by_an_opaque_piece_percent": 70, "daylight_through_a_10_nm_film_percent": 73, "absorption_of_a_small_sphere_in_water_um2_per_um3": {"400 to 700 nm": 4.7, "700 to 1350 nm": 10}, "mean_interband_ε2_from_800_to_2500_nm": 5.8}, "ground_state": {"method": "r²SCAN", "program": "our DFT code", "energy_above_hull_meV_per_atom": 109, "magnetic_order_without_4f_moments": "none"}, "notes_on_the_results": {"notes": ["The mean ε₁ first rises through zero at 0.88 eV, but with an ε₂ of 5.6 that is too damped to count as a plasmon. The lowest zero that is sharp, or has little loss, is the plasmon at 17.93 eV.", "Up to 8 eV, the mean ε₂ of the transitions between bands has local peaks of 9.1 at 1.1 eV, 3.9 at 1.8 eV and 14 at 4.6 eV. It is already over 1 at 0.3 eV, the lowest energy that is looked at, so no onset is given. But it falls under 1 higher up. Counting only energies below 5 eV, it stays there longest from 2.57 eV, and that stretch ends at 2.76 eV. A clear window, in which it stays under 1 just above the plasmon, is looked for only where the plasmon lies under 5 eV.", "Between 0.5 and 5 eV, a small sphere of it in water absorbs with its most prominent peak at 0.80 eV, where its cross-section for each volume is 19 μm² per μm³ and ε is −3.9 + 4.5i. By 5 eV that cross-section has risen further, to 38. The sphere's plasmon needs ε₁ near −3.5 and a small ε₂.", "The remaining notes are on the crystal's structure and ground state.", "The crystal lies 109 meV per atom above another structure of this formula, one built by analogy with a form of Tb₃Se₂S₂, in space group C2/m."]}, "run_times": {"this_property": ["Our DFT code, r²SCAN single point with independent-particle optics (14 atoms, 6×6×6 k-mesh, 223 bands, k·p interpolation between the k-points): 2.2 min on 4 vCPUs (AMD EPYC)."]}}